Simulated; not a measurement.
{"formula": "BiInO3", "space_group": "Pna2_1", "property": "elastic stiffness", "method": {"name": "r²SCAN, from the stresses under strains of about 1% with the atoms relaxed, at 0 K", "program": "dft", "known_error": "In our tests of r²SCAN on semiconductors and insulators without moments, the bulk modulus was typically 6% from the measured one (167 crystals), and the shear modulus 4%, mostly too high (57)."}, "notes": ["The constants are the independent ones, in Voigt's notation, with x along a and y in the plane of a and b.", "The first three moduli are a polycrystal's, as Hill's means of Reuss's and Voigt's bounds, and they give the sound speeds and the Debye temperature. The hydrostatic bulk modulus is a single crystal's, in the limit of zero pressure. The minimum conductivity is Cahill's estimate of what vibrations alone would carry in the same solid fully disordered, at high temperature, and isn't the crystal's.", "An elastically stable crystal can still have unstable vibrations.", "The values leave out spin–orbit coupling.", "The remaining notes are on the crystal's structure and ground state.", "With spin–orbit coupling a gap in r²SCAN is usually too narrow, so it needn't be nearer the real one than the gap without."], "values": {"bulk_modulus_GPa": 105, "shear_modulus_GPa": 48.2, "young_modulus_GPa": 125, "poisson_ratio": 0.3, "elastically_stable": true, "elastic_constants_GPa": {"C11": 200, "C12": 97.9, "C13": 90.9, "C22": 187, "C23": 65.6, "C33": 111, "C44": 54.4, "C55": 62.8, "C66": 54.1}, "density_g_per_cm3": 8.73, "hydrostatic_bulk_modulus_GPa": 98.4, "bulk_modulus_bounds_GPa": [98.4, 112], "shear_modulus_bounds_GPa": [45.9, 50.5], "universal_anisotropy_index": 0.64, "bulk_over_shear_modulus": 2.18, "young_moduli_along_x_y_z_GPa": [112, 133, 66.6], "linear_compressibilities_along_x_y_z_per_TPa": [0.53, 2.6, 7.03], "longitudinal_sound_speed_km_per_s": 4.41, "transverse_sound_speed_km_per_s": 2.35, "mean_sound_speed_km_per_s": 2.63, "debye_temperature_K": 323, "minimum_lattice_thermal_conductivity_W_per_m_K": 0.87}, "structure": {"cell": {"a": 5.964, "b": 5.624, "c": 8.437}, "sites": [["Bi", "4a", 0.062, 0.0049, 0], ["In", "4a", 0.0023, 0.5024, 0.2208], ["O", "4a", 0.0457, 0.6109, 0.4619], ["O", "4a", 0.1671, 0.163, 0.2253], ["O", "4a", 0.2046, 0.1971, 0.6427]], "relaxed_in": "r²SCAN", "starting_structure": "a calculated one from the Materials Project"}, "ground_state": {"method": "r²SCAN", "program": "dft", "energy_above_hull_meV_per_atom": 29, "magnetic_order": "none"}, "notes_on_the_results": {"notes": ["The remaining notes are on the crystal's structure and ground state.", "Without spin–orbit coupling, a wide gap in r²SCAN of an oxide of Bi is typically within about 10% of the measured edge of absorption."]}, "run_times": {"this_property": ["r²SCAN relaxation in a fixed cell for the elastic constants, 7 runs (20 atoms, 72 k-points): from 9 s (1 step) to 2.0 min (6 steps) on 16 vCPUs (AMD EPYC), summing to 8.4 min."]}}